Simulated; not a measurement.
{"fragment": "P", "formula": "P", "face": "tetragonal WSi₂(112)", "about": "Part of a survey of atoms and small clusters of C, B, Si and P, some with N or O, which a precursor or co-reactant might leave in the thermal atomic layer deposition of WSi2 on itself. The slab was cut from the crystal at rev-vdW-DF2's lattice (a = 3.226, c = 7.858 Å), and is 8.4 Å thick, with its lowest 57% of atoms held and Si outermost. In rev-vdW-DF2 it had the lowest surface energy of 19 endings of 9 low-index faces that aren't polar, each in its smallest cell, at chemical potentials midway between those of the film's equilibria with its two neighbouring solids. In rev-vdW-DF2's tests of this slab with Cl, CO and an adatom, a finer k-mesh than the energies' moved an energy of adsorption by up to 0.005 eV (0.3%), a wider cell (where the site was the same) by 0.04 eV (2.4%), and more held layers by 0.09 eV (5.5%), where the percentages are of those energies' mean size. Its outer atoms shift off their symmetric places, in patterns that lie within 0.02 eV a cell of one another. The film is taken to be this form of the crystal, though it may grow in another, or be amorphous.", "method": "Plane-wave PAW DFT. rev-vdW-DF2 made the structures and vibrations, from starts that learned potentials proposed, and r²SCAN+rVV10, optB88-vdW and RPBE are single points on those structures. optB88-vdW is close kin to rev-vdW-DF2, so their agreement shows little, and RPBE has no dispersion, so it binds large fragments too weakly. A star marks what is adsorbed. Each fragment is alone in its cell on a clean face, where a film that grows is crowded and rough. Energies are electronic, with no zero-point energy unless they say so. The slab is W24Si60, with its lowest 48 atoms held, in a cell of 1.24 nm² by 22.5 Å, with a dipole correction. Its k-mesh is 2×2 shifted for structures and 3×3 for energies, which are extrapolated from a Gaussian smearing of 0.2 eV. Each energy had a search for lower electronic states. rev-vdW-DF2's also tested for a magnet, and the other methods have spin only where it found one. Free molecules and solids were relaxed in rev-vdW-DF2 too, in cells and meshes of their own, and each method has one cutoff for them and the slab. Atoms count as bonded within 1.22 times the sum of their covalent radii plus 0.1 Å, and hollows of different stacking aren't told apart. Wavenumbers are with the slab held still, so by the reduced mass the stretch of a bond to one of its atoms is too low, by up to about half where that atom is much the lighter.", "search": "The learned potential PET-MAD relaxed 32 starts, which were made by docking it at random sites. Another learned potential relaxed 48 more starts. DFT relaxed 2 of the proposed structures.", "known_errors": ["Against 9 binding energies of H, O and small molecules on Ru, Rh and Ir, derived from measurements, the mean absolute error was 0.33 eV (29% of the mean size) in rev-vdW-DF2, 0.49 (43%) in r²SCAN+rVV10, 0.33 (29%) in optB88-vdW and 0.29 (25%) in RPBE. In rev-vdW-DF2, all of them were too strong. RPBE's error is mostly that of NH₃ and two alkanes, which it binds too weakly or not at all. In rev-vdW-DF2, 7 differences between them of over 0.2 eV (0.61 on average) were 25% off, and 100% had the right sign. So rev-vdW-DF2 missed our pass mark (0.2 eV and 25%, with differences under 50% off and 85% right in sign). Trends between faces are barely tested. No measured case had a halogen, a precursor or a large ligand, or was on Mo or a compound.", "No measured case had B, Si, P, a bare cluster or a C–C scission, and the error in an energy of formation grows with each atom.", "A random 75 early fragments were searched again, about three times as hard and from another seed. In rev-vdW-DF2 that found a state over 0.1 eV lower (3% of a mean formation energy) in 6 of them, by at most 0.8 eV. The larger ones among them had had about 50 to 65 starts on PET-MAD, where later ones have 112."], "formation_energy_eV": {"reaction": "PH3(g) → P* + 1.5 H2(g)", "rev-vdW-DF2": -1.14, "r²SCAN+rVV10": -1.19, "optB88-vdW": -1.1, "RPBE": -0.8, "range": "0.39 eV, 37% of their mean size (0.09 eV without RPBE)", "signs": "agree"}, "in_rev-vdW-DF2": {"bonded": "P to 2 Si and 1 W", "bonds_to_the_slab_Å": {"P1–Si(s)": [2.2, 2.25], "P1–W(s)": [2.6]}, "bader_charge_e": -1.05, "work_function_eV": {"clean": 4.63, "with_it": 4.65}, "d_band_centre_of_the_bonded_atoms_when_clean_eV": -0.31, "largest_move_of_a_slab_atom_Å": 0.5, "wavenumbers_cm-1": "190 301 344", "poses_and_their_eV_above_it_on_the_structures_mesh": [["P to 2 Si and 1 W", 0.0], ["P to 4 Si and 1 W", 0.57]], "structure_Å": "P1 0.00 0.00 1.09; W(s) 0.05 -1.29 -1.18; Si(s) -0.93 1.27 -0.46; Si(s) 2.01 0.21 0.09"}, "doubts": ["Some of these results are doubtful; see the notes after them."], "notes_on_the_results": {"doubts": ["It moves distant atoms of the slab by up to 0.41 Å, so its energy may include a change of the face itself."]}, "run_times": ["a search for a fragment's poses with the learned potential PET-MAD (85 atoms): 59 s on 16 vCPUs (Intel Xeon).", "relaxations with a learned potential, and not DFT (85 atoms): 8 s on one shared H100.", "rev-vdW-DF2 relaxation of a slab, 3 runs (84 to 85 atoms): 26 to 54 s each on 16 vCPUs (AMD EPYC).", "rev-vdW-DF2 single point on a slab, with a search for lower electronic states, 3 runs (84 to 85 atoms): 18 to 300 s each on 16 vCPUs (AMD EPYC).", "r²SCAN+rVV10 single point on a slab, with a search for lower electronic states, 2 runs (84 to 85 atoms): 68 to 96 s each on 16 vCPUs (AMD EPYC).", "optB88-vdW single point on a slab, with a search for lower electronic states, 2 runs (84 to 85 atoms): 23 to 63 s each on 16 vCPUs (AMD EPYC, Intel Xeon).", "RPBE single point on a slab, with a search for lower electronic states, 2 runs (84 to 85 atoms): 18 to 47 s each on 16 vCPUs (AMD EPYC, Intel Xeon).", "rev-vdW-DF2 force constants of an adsorbate by finite differences in the DFT code (85 atoms): 57 s on 16 vCPUs (AMD EPYC)."]}